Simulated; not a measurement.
{"property": "capture of carriers at a defect's level", "host": "silicon", "formula": "Si", "space_group": "Fd-3m", "defect": "Au on a site of Si next to Ga on a site of Si", "symbol": "Au_Si–Ga_Si", "level": "(-1/-2)", "series": ["Capture at the levels of Au_Si–Ga_Si in silicon", "Capture at the (-1/-2) level of Au_Si in silicon, alone and with a neighbouring defect", "Capture at the (-1/-2) level of Ga_Si in silicon, alone and with a neighbouring defect"], "method": "Every value is calculated by DFT, and not measured, in our plane-wave PAW DFT code. Each is under its method's name: the screened hybrid HSE06; DD-r²SCAN, which is r²SCAN with a share of 1/ε∞ = 0.089 of unscreened exact exchange; the middle-range hybrid HISS; or plain r²SCAN, whose gap is too narrow. The cell has 216 sites, on r²SCAN's lattice, with a shifted 2×2×2 k-mesh and smooth cutoffs centred on 330 eV (HSE06 and HISS) and 420 eV (DD-r²SCAN and r²SCAN). Each charge's start came from a search of many sites, shapes and spins in r²SCAN and HSE06, on an earlier build. HSE06 relaxed those starts. To find two states that a downhill path joins, one charge's structure is then given the other charge and relaxed. Each method relaxed both states at those spins, and followed each along the line through the minima, with closed shells kept unpolarised. Lower electronic states were searched for at both minima's structures, and not at the other points. The points take a looser SCF tolerance than the default, which moved a test's energy by under 0.2 meV. Where the carrier leaves its orbital on the defect, the difference of the two curves is extended as a straight line. Levels have Kumagai and Oba's correction (Phys. Rev. B 89, 195205), and count from that method's own band edges. Cross-sections follow Alkauskas, Yan and Van de Walle (Phys. Rev. B 90, 075202), on each method's anharmonic curves. All take HSE06's electron–phonon coupling with the bands within 26 meV of the edge, uncorrected for the cell's charge, and a point charge's Sommerfeld factor at HSE06's harmonic mean mass. That analysis is by our own code. There is no spin–orbit coupling, dispersion term, vibrational entropy or narrowing of the gap by vibrations.", "lab_check": {"result": "This kind missed most of the marks that were set before it was compared with measurements. Only its levels passed. The figures are HSE06's, mostly for Si, Ge and GaN, and no gate oxide or silicon nitride was checked.", "levels": "Passed in HSE06 and DD-r²SCAN, and missed in the other two. 55 of 57 were found, and missed by 0.13 eV on average (10% of the gap), and by up to 0.67. DD-r²SCAN's missed by 0.13, HISS's by 0.18 and r²SCAN's by 0.28. Differences within a host missed by 0.14 eV, which is 90% of their mean size, though those over 0.2 eV had the right sign in 93% of pairs. The only three in oxides (Ga₂O₃ and ZnO) were all about 0.4 eV too shallow (34 to 71% of their depth). HSE06's gaps of GaN and AlN are 8% too narrow, and the other hybrids' 5 to 16% too wide. Oxides' gaps may be further off.", "relaxation_energies": "Missed. 20 were too large by 0.17 eV on average (53% of the measured mean), as an offset and not a factor, and the other hybrids' were larger still. In GaN about 0.07 eV of that comes from how the measured ones are defined. Changes within a host were good to 28%, and those over 0.1 eV had the right sign in 96% of pairs. Ten phonon energies were 37% too low, largely as they leave out the ions beyond the cell.", "light": "Missed. All 16 energies were too low, by 0.45 eV on average (17%; DD-r²SCAN's missed by 12% and HISS's by 11%) and by up to 1.3 in ZnO, though changes over 0.2 eV within a host all had the right sign. Ten widths in GaN were within 11% on average, but their order was unreliable.", "cross_sections": "Missed badly. 30 of 44 got a value. The 16 that release under three times their relaxation energy were off by a median factor of 10, and by up to 10⁵. The other 14 were off by a median factor of about 6,000, and by up to 10¹⁰ or more, nearly all too low, as were all 7 at attractive centres.", "barriers": "Missed. The cross-sections' own had a value for only 11, which missed by 0.02 eV on average, or as much as their size. Of the 16 classical barriers on the curves, 8 were under 0.1 eV, and the rest were 0.12 to 2.3 eV. So a high barrier or a small cross-section here doesn't show that the real capture is slow."}, "known_error": "A random sample, of 69 levels of 25 defects, was repeated in HSE06 in a cell about twice as large, at one k-point. In gaps over 2 eV the levels moved by 0.3% of the gap on average, the relaxation energies by 1.5% of their mean and the barriers by 5% of theirs. In narrower gaps those were 1.3%, 7% and 27%, the last mostly in a few cases. Cross-sections typically moved under twofold, but at worst by over 10⁵ (in Ge). By the later, fuller set of those repeats, about one in nine distances between the minima, and one in seven Huang–Rhys factors, moved by 10% or more. Searching 26 crossings in all coordinates changed their barriers by about 20% of their mean, and lowered 5 by over 0.1 eV. In a small cell, VASP's HSE06 repeated 172 sums of the two relaxation energies to 0.3% of their mean in the wider gaps, and to 0.5% in the narrower. In one more it ended in another electronic state, and was 55% higher. A barrier that rests on an extended curve is rough. Searching 61 defects again, with three times the random moves, found a lower state at 7 of their 183 stable charges (4%).", "definitions": "Q is the mass-weighted distance along the straight line from the higher charge's minimum (x = 0) to the lower's (x = 1). A charge's relaxation energy is its energy at the other's structure above its own minimum. Its phonon energy is from the cell's curvature along Q about that minimum, and its Huang–Rhys factor counts the phonons in its relaxation. A barrier on the curves is the least classical energy at which the two states meet, with the carrier at its band's edge. Tunnelling or a crossing off the line can make a real activation energy far lower, and a repulsive centre's field adds to it. Marcus's is (released − λ)²/4λ, for the mean relaxation energy λ, where the two are within twofold. A capture is inverted if it releases more than the final charge's relaxation energy. Light's energies are vertical ones, between the level and that band's edge. They're given where they lie in the gap and both charges keep the carrier on the defect, and don't show that it glows. A width is at half height, for a Gaussian. It takes one vibration along the line for all those in the cell, and so is narrower than they would give wherever soft and stiff ones both take part. A cross-section is for direct capture by many phonons alone, into one final structure, and is the coefficient over √(3kT/m), with the density-of-states mass. It leaves out capture through excited or hydrogen-like states, other vibrations, Auger capture and light, so a real one can be far larger. The carrier is taken to be in its band, though many oxides trap holes by themselves. A host's atom between the sites, with an empty site beside it, has sometimes just swung aside by about 1 Å, with its bonds whole. A small v is a vacancy.", "notes_with_values_in_HSE06_unless_they_name_another_method": ["Some of these results are doubtful; see the notes after them."], "band_gap_eV": {"HSE06": 1.14, "DD-r²SCAN": 1.15, "HISS": 1.42, "r²SCAN": 0.77}, "level_above_valence_band_eV": {"HSE06": 1.1, "DD-r²SCAN": 1.11, "HISS": 1.31, "r²SCAN": 0.91}, "distance_between_the_minima_u½Å": {"HSE06": 2.32, "DD-r²SCAN": 2.21, "HISS": 2.31, "r²SCAN": 2.1}, "longest_move_of_an_atom_Å": {"HSE06": 0.11, "DD-r²SCAN": 0.11, "HISS": 0.11, "r²SCAN": 0.1}, "states": [{"charge": -1, "net_spin_μB": 1, "structure_in_HSE06": "One Au lies on a 4-fold site of Si, with 3 Si at 2.36 to 2.42 Å and 1 Ga at 2.66 Å. One Ga lies on a 4-fold site of Si, with 3 Si at 2.39 Å and 1 Au at 2.66 Å. Those two atoms are 2.66 Å apart.", "relaxation_energy_eV": {"HSE06": 0.14, "DD-r²SCAN": 0.14, "HISS": 0.16, "r²SCAN": 0.09}, "phonon_energy_meV": {"HSE06": 15, "DD-r²SCAN": 15, "HISS": 16, "r²SCAN": 15}, "Huang_Rhys_factor": {"HSE06": 9.4, "DD-r²SCAN": 8.8, "HISS": 9.9, "r²SCAN": 5.9}}, {"charge": -2, "net_spin_μB": 0, "structure_in_HSE06": "One Au lies on a 4-fold site of Si, with 3 Si at 2.36 Å and 1 Ga at 2.62 Å. One Ga lies on a 4-fold site of Si, with 3 Si at 2.39 to 2.40 Å and 1 Au at 2.62 Å. Those two atoms are 2.62 Å apart.", "relaxation_energy_eV": {"HSE06": 0.13, "DD-r²SCAN": 0.13, "HISS": 0.15, "r²SCAN": 0.11}, "phonon_energy_meV": {"HSE06": 15, "DD-r²SCAN": 15, "HISS": 15, "r²SCAN": 15}, "Huang_Rhys_factor": {"HSE06": 9.1, "DD-r²SCAN": 8.5, "HISS": 9.6, "r²SCAN": 7.4}}], "electron_capture": {"reaction": "Au_Si–Ga_Si(-1) + e⁻ → Au_Si–Ga_Si(-2)", "centre": "repulsive", "energy_released_eV": {"HSE06": 0.03, "DD-r²SCAN": 0.04, "HISS": 0.11, "r²SCAN": -0.14}, "barrier_rests_on_an_extended_curve_in": "r²SCAN", "barrier_on_the_curves_eV": {"HSE06": 0.02, "DD-r²SCAN": 0.02, "HISS": 0.0, "r²SCAN": 0.15}, "Marcus's_barrier_eV": {"HSE06": 0.02, "DD-r²SCAN": 0.02, "HISS": 0.0, "r²SCAN": 0.14}, "absorbed_light_that_frees_the_carrier_eV": {"HSE06": 0.18, "DD-r²SCAN": 0.18, "HISS": 0.27}, "direct_multiphonon_cross_section_at_300_K_cm²": {"HSE06": 8.7e-18, "DD-r²SCAN": 1e-17, "HISS": 3e-17, "r²SCAN": 2.5e-20}, "its_range_among_the_hybrids_in_decades": 0.5, "in_HSE06": {"coupling_eV_per_u½Å": 0.005, "coupling_taken_at": "Au_Si–Ga_Si(-2)", "Sommerfeld_factor_at_300_K": 0.034, "coefficient_at_300_K_cm³_per_s": 1.8e-10, "cross_section_cm²": {"150 K": 2.5e-18, "450 K": 1.3e-17}, "its_activation_energy_near_300_K_eV": 0.03}}, "hole_capture": {"reaction": "Au_Si–Ga_Si(-2) + h⁺ → Au_Si–Ga_Si(-1)", "centre": "attractive", "energy_released_eV": {"HSE06": 1.1, "DD-r²SCAN": 1.11, "HISS": 1.31, "r²SCAN": 0.91}, "barrier_rests_on_an_extended_curve_in": "HSE06, DD-r²SCAN, HISS and r²SCAN", "barrier_on_the_curves_eV": {"HSE06": 1.78, "DD-r²SCAN": 1.89, "HISS": 2.22}, "Marcus's_barrier_eV": {"HSE06": 1.72, "DD-r²SCAN": 1.82, "HISS": 2.17, "r²SCAN": 1.66}, "emitted_light_eV": {"HSE06": 0.96, "DD-r²SCAN": 0.97, "HISS": 1.15}, "its_width_at_0_K_eV": {"HSE06": 0.11, "DD-r²SCAN": 0.11, "HISS": 0.12}, "doubts_on_the_cross_section": "In HSE06 the capture releases over three times its relaxation energy, where one vibration gives far too little, and other routes usually take over. An attractive centre often captures much faster through its hydrogen-like states.", "direct_multiphonon_cross_section_at_300_K_cm²": {"HSE06": "under 1e-24", "DD-r²SCAN": "under 1e-24", "HISS": "under 1e-24"}, "in_HSE06": {"coupling_eV_per_u½Å": 0.014, "coupling_taken_at": "Au_Si–Ga_Si(-1)", "Sommerfeld_factor_at_300_K": 14.0}}, "agreement_between_methods": {"the_level_lies": {"in the gap's upper half": "HSE06, DD-r²SCAN and HISS", "outside the gap": "r²SCAN"}, "the_lower_barrier_on_the_curves_is": {"the electron's": "HSE06, DD-r²SCAN, HISS and r²SCAN"}, "the_electron's_capture_is": {"not inverted": "HSE06, DD-r²SCAN, HISS and r²SCAN"}, "the_hole's_capture_is": {"inverted": "HSE06, DD-r²SCAN, HISS and r²SCAN"}, "range_of_λ_among_the_hybrids_as_percent_of_its_mean": 16}, "atoms_in_HSE06": {"orbital_that_takes_the_carrier": "By Löwdin's projections at x = 0.5 and one k-point, which can make like atoms differ, it has 32% on Si6 (mostly p), 10% on Au1 (mostly d), 10% on Si1 (mostly p) and 6% on Si2 (mostly p), and 12% on the half of the atoms that is furthest from the defect.", "bonds_and_near_distances_that_change_most_Å_from_-1_to_-2": ["Si6–Au1 2.419 → 2.358", "Au1–Ga1 2.661 → 2.619", "Si7–Si2 2.348 → 2.320", "Si8–Si1 2.347 → 2.319", "Si9–Si6 2.344 → 2.320", "Si10–Si6 2.343 → 2.319"], "columns": "atom | place at x = 0, in Å from the defect's middle | move to x = 1, in Å | moments at x = 0 and 1, in μB", "nearest_atoms": ["Au1 | -0.81 0.74 0.75 | 0.07 0.06 0.06 | 0.20 0.00", "Ga1 | 0.81 -0.74 -0.75 | -0.04 0.04 0.04 | 0.01 0.00", "Si1 | -1.90 -0.85 2.10 | -0.03 0.02 -0.10 | 0.06 0.00", "Si2 | -1.90 2.11 -0.85 | -0.04 -0.10 0.02 | 0.06 0.00", "Si3 | 2.13 0.74 -2.07 | -0.01 0.00 0.02 | 0.00 0.00", "Si4 | 2.13 -2.07 0.74 | -0.01 0.02 0.00 | 0.00 0.00", "Si5 | -0.68 -2.07 -2.07 | 0.00 0.01 0.01 | 0.02 0.00", "Si6 | 0.82 2.01 2.00 | 0.08 0.00 0.00 | 0.20 0.00", "Si7 | -3.30 0.69 -2.09 | -0.04 -0.01 -0.03 | 0.04 0.00", "Si8 | -3.31 -2.09 0.69 | -0.04 -0.03 -0.01 | 0.04 0.00", "Si9 | 2.14 0.65 3.38 | 0.04 0.03 0.03 | 0.03 0.00", "Si10 | 2.14 3.39 0.65 | 0.04 0.03 0.03 | 0.03 0.00"]}, "curves_in_HSE06": {"columns": "x | Q in u½Å | the cell's energy in eV above its own minimum, of Au_Si–Ga_Si(-1) | of Au_Si–Ga_Si(-2). Brackets mark a point that the curve leaves out, as one charge's electrons are changing their state there or before it, and a dash one that wasn't obtained.", "points": ["-4.18 | -9.67 | 2.588 | –", "-3.06 | -7.10 | 1.398 | (1.939)", "-2.02 | -4.68 | 0.604 | (1.109)", "-0.99 | -2.30 | 0.144 | 0.506", "0.00 | 0.00 | 0.000 | 0.132", "0.25 | 0.58 | 0.009 | 0.075", "0.50 | 1.16 | 0.036 | 0.033", "0.75 | 1.74 | 0.080 | 0.008", "1.00 | 2.32 | 0.141 | 0.000", "2.02 | 4.68 | (0.224) | 0.145", "3.06 | 7.10 | – | 0.608", "4.11 | 9.52 | – | 1.405", "5.20 | 12.06 | – | 2.599"]}, "host_crystal": {"primitive_cell_Å": ["0.0000 2.7221 -2.7221", "-2.7221 -2.7221 0.0000", "0.0000 2.7221 2.7221"], "supercell_matrix": [[-3, -6, -3], [-3, 0, 3], [-3, 0, -3]], "nearest_image_Å": 16.3, "means_over_directions_in_HSE06": {"optical_permittivity": 11.22, "static_permittivity": 11.2}, "masses_of_one_band_and_valley_in_HSE06": {"electron": {"density_of_states": 0.32, "harmonic_mean": 0.26}, "hole": {"density_of_states": 0.57, "harmonic_mean": 0.22}}}, "notes_on_the_results": {"notes_with_values_in_HSE06_unless_they_name_another_method": ["In r²SCAN the level lies outside the gap, so one of the two charges would give up its carrier to a band."]}, "run_times": ["HSE06 relaxation and search for lower electronic states in our DFT code, 3 runs (216 atoms): 30 to 75 s each on one H100.", "HSE06 in our DFT code: both charges' relaxations, the points of both curves, and the searches for lower electronic states (216 atoms): 308 s on one H100.", "HSE06 relaxation of the perfect supercell, and band edges in the primitive cell, in our DFT code (216 atoms): 14 s on one H100.", "HSE06 electron–phonon couplings with the band edges in our DFT code (216 atoms): 275 s on one H100.", "DD-r²SCAN in our DFT code: both charges' relaxations, the points of both curves, and the searches for lower electronic states (216 atoms): 543 s on one H100.", "DD-r²SCAN relaxation of the perfect supercell, and band edges in the primitive cell, in our DFT code (216 atoms): 18 s on one H100.", "HISS in our DFT code: both charges' relaxations, the points of both curves, and the searches for lower electronic states (216 atoms): 410 s on one H100.", "HISS relaxation of the perfect supercell, and band edges in the primitive cell, in our DFT code (216 atoms): 37 s on one H200.", "r²SCAN in our DFT code: both charges' relaxations, the points of both curves, and the searches for lower electronic states (216 atoms): 3,408 s on 32 vCPUs (AMD EPYC 9755).", "r²SCAN relaxation of the perfect supercell, and band edges in the primitive cell, in our DFT code (216 atoms): 38 s on 32 vCPUs (AMD EPYC)."]}